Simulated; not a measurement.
{"formula": "Ca2RuRhGe2", "space_group": "P-4m2", "property": "electric field gradients and quadrupole couplings", "method": {"name": "r²SCAN", "program": "dft", "known_error": "In our tests on 74 crystals, 83 quadrupole couplings of various elements lay typically 10% from the measured ones, and within 25% four times in five, though small ones can be far off."}, "notes": ["The gradients are for atoms at rest. Vzz is the tensor's principal value of largest size. A coupling is the size of eQVzz/h, for the isotope's tabulated quadrupole moment Q (Stone, IAEA, INDC(NDS)-0833, 2021)."], "caution": "Some of these results are doubtful; see the notes after them.", "structure": {"cell": {"a": 4.261, "c": 6.729}, "sites": [["Ca", "2g", 0, 0.5, 0.3189], ["Ru", "1a", 0, 0, 0], ["Rh", "1b", 0.5, 0.5, 0], ["Ge", "2g", 0, 0.5, 0.8077]], "relaxed_in": "r²SCAN", "starting_structure": "a calculated one from the Open Quantum Materials Database"}, "values": {"sites": {"Ca": {"Vzz_1e21_V_per_m2": -0.96, "asymmetry": 0.22, "Vzz_axis": "along c (towards a neighbouring Ge)", "isotope": "43Ca", "quadrupole_coupling_size_MHz": 0.945, "highest_NQR_line_MHz": 0.202}, "Ru": {"Vzz_1e21_V_per_m2": 3.33, "asymmetry": 0.0, "isotope": "101Ru", "quadrupole_coupling_size_MHz": 37.0, "highest_NQR_line_MHz": 11.1}, "Rh": {"Vzz_1e21_V_per_m2": 4.94, "asymmetry": 0.0}, "Ge": {"Vzz_1e21_V_per_m2": 2.05, "asymmetry": 0.04, "isotope": "73Ge", "quadrupole_coupling_size_MHz": 9.72, "highest_NQR_line_MHz": 1.62}}}, "ground_state": {"method": "r²SCAN", "program": "dft", "energy_above_hull_meV_per_atom": 0, "magnetic_order": "none"}, "notes_on_the_results": {"notes": ["At Ru, Rh and Ge, a coarser mesh of k-points may change the gradient by up to a quarter, or by 0.04 × 10²¹ V/m² where it is small."]}, "run_times": {"this_property": ["r²SCAN single point with electric field gradients (6 atoms, 3,136 k-points): 19 s on 16 vCPUs (AMD EPYC).", "r²SCAN single point with electric field gradients (6 atoms, 1,536 k-points): 37 s on 4 vCPUs (AMD EPYC).", "Together these used 7.5 vCPU-minutes."]}}